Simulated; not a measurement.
{"material": "amorphous Si₀.₇La₀.₃O₁.₈₅ on GaN", "family": "amorphous insulators on GaN and silicon carbide", "design": {"channel": "GaN", "host": "Si", "guest": "La", "share": 0.3, "nitrogen": 0}, "what": "one cell of amorphous Si₀.₇La₀.₃O₁.₈₅", "formula": "La12O74Si28", "method": "Quenched from the melt with the learned potential PET-MAD, which also gave the vibrations, and relaxed with its cell in r²SCAN (our DFT code). The gap with vibrations is from one snapshot, so its difference from the gap at rest is noisy. A gap is at Γ. It passes over one filled level for every 20 anions, and up to as many empty ones that are spread over fewer than ten atoms. The optical permittivity is from r²SCAN in VASP.", "check_against_measurements": {"summary": "Barriers for holes were compared with 18 photoemission values from three groups, mostly of simple oxides on GaN. A change of insulator within one group's values was 0.63 eV off, against 1.03 eV for predicting no change, but among the metal oxides alone it was hardly better than predicting no change. Barriers for electrons failed the same check (1.6 eV off, no better than no change), and oxynitrides, the interface's own dipole and the other properties are unchecked.", "properties": {"barrier for holes": {"bar": "missed, with an error in a change of 0.63 eV, where 0.5 was allowed and predicting no change gives 1.03", "least_change_taken_as_resolved": "0.65 eV"}}, "failed": {"barrier for electrons": "an error in a change of 1.63 eV, against a bar of 0.50 and 1.60 for predicting no change"}}, "known_limit": "Against 12 measured cases on GaN and SiC, ten of this method's conduction edges were within about 0.8 eV, as often high as low. MgO's was about 3 eV too low, and that of an oxide of Al and Ti 1.5 eV too high. So a change in the barrier for electrons between insulators was no better than predicting none.", "caveats": ["By our own rule, a cell is partly crystallised if its cations' strongest Bragg peak is over half a perfect crystal's. Glassy ones have 0.15 to 0.4 of it, and some lie between.", "The hybrid's gaps of these glasses can miss those of real films by about 2 eV either way. Silica's is 9.9 eV against a measured 8.9 (Afanas'ev and Stesmans, 2000), and MgO's barriers on GaN are 2.3 eV for holes and 0.1 for electrons, against a measured 1.2 and 2.8 (Supardan and colleagues, 2019)."], "quench_ps": 13.8, "partly_crystallised": false, "density_g_cm3": 3.656, "optical_permittivity_zz": 2.763, "gap_ev": {"r2scan": 4.827, "hse06": 6.045, "dielectric_dependent_pbe0": 7.862, "dielectric_dependent_pbe0_with_vibrations": 7.767}, "cations": {"La": {"anions_around": 6.75, "median_bond_angstrom": 2.531}, "Si": {"anions_around": 4.0, "median_bond_angstrom": 1.626}}, "largest_force_left_ev_angstrom": 0.042, "structure_from_learned_potential": {"lattice_angstrom": [[11.829, 0.0, 0.0], [0.0, 11.829, 0.0], [0.0, 0.0, 11.829]], "sites_fractional": [["La", 0.7075, 0.731, 0.2985], ["O", 0.2816, 0.4814, 0.8507], ["O", 0.8831, 0.2742, 0.5002], ["O", 0.4358, 0.7692, 0.6277], ["O", 0.4707, 0.1293, 0.4369], ["O", 0.9451, 0.4667, 0.7534], ["La", 0.4655, 0.2092, 0.0974], ["La", 0.9894, 0.4238, 0.3635], ["O", 0.1078, 0.2838, 0.4077], ["Si", 0.7644, 0.3351, 0.4667], ["O", 0.859, 0.6564, 0.4141], ["O", 0.0454, 0.1251, 0.8238], ["Si", 0.0361, 0.5172, 0.6651], ["Si", 0.3688, 0.8821, 0.664], ["O", 0.9704, 0.6081, 0.5837], ["O", 0.0099, 0.3876, 0.9517], ["O", 0.6151, 0.5535, 0.3591], ["Si", 0.2191, 0.0934, 0.2711], ["O", 0.8416, 0.5337, 0.9437], ["O", 0.0992, 0.4351, 0.5801], ["Si", 0.6594, 0.8978, 0.9704], ["La", 0.3026, 0.532, 0.0683], ["O", 0.6125, 0.3981, 0.82], ["O", 0.6635, 0.0269, 0.418], ["La", 0.8853, 0.7317, 0.8658], ["Si", 0.8522, 0.9107, 0.1324], ["O", 0.849, 0.9693, 0.5209], ["O", 0.2234, 0.9615, 0.2201], ["O", 0.8784, 0.1774, 0.2541], ["O", 0.5536, 0.7767, 0.2042], ["O", 0.6536, 0.2477, 0.4613], ["O", 0.9172, 0.8035, 0.0719], ["O", 0.7296, 0.4252, 0.5631], ["O", 0.2518, 0.5448, 0.3285], ["Si", 0.163, 0.1672, 0.7685], ["Si", 0.6012, 0.1426, 0.3827], ["O", 0.3537, 0.8163, 0.1398], ["O", 0.7425, 0.9577, 0.0631], ["O", 0.0076, 0.8155, 0.5054], ["Si", 0.3873, 0.5317, 0.3691], ["Si", 0.5815, 0.5065, 0.236], ["O", 0.2993, 0.1751, 0.2055], ["Si", 0.2579, 0.5829, 0.7635], ["O", 0.1244, 0.5918, 0.7399], ["O", 0.8155, 0.3212, 0.8695], ["O", 0.2499, 0.7742, 0.336], ["Si", 0.7022, 0.0588, 0.7586], ["La", 0.0993, 0.8611, 0.0597], ["O", 0.3664, 0.9692, 0.5596], ["O", 0.8257, 0.8822, 0.2595], ["La", 0.6388, 0.5789, 0.9338], ["Si", 0.3793, 0.0276, 0.4386], ["Si", 0.9611, 0.0225, 0.7918], ["Si", 0.3499, 0.0085, 0.8667], ["O", 0.7328, 0.634, 0.7733], ["Si", 0.1822, 0.6607, 0.2967], ["O", 0.7926, 0.3901, 0.3451], ["O", 0.2037, 0.277, 0.8398], ["Si", 0.9821, 0.1308, 0.1841], ["Si", 0.9771, 0.687, 0.4686], ["La", 0.2485, 0.3236, 0.531], ["O", 0.4632, 0.6625, 0.0223], ["Si", 0.7091, 0.9491, 0.5198], ["O", 0.2615, 0.0745, 0.7847], ["O", 0.1598, 0.6698, 0.1632], ["O", 0.5287, 0.8828, 0.0118], ["O", 0.0084, 0.9757, 0.6649], ["O", 0.0366, 0.2148, 0.0906], ["O", 0.6626, 0.0059, 0.6382], ["O", 0.2396, 0.8463, 0.7038], ["O", 0.6059, 0.1629, 0.2505], ["O", 0.838, 0.0738, 0.7595], ["O", 0.4058, 0.9343, 0.3404], ["O", 0.9574, 0.928, 0.8851], ["O", 0.5377, 0.5689, 0.6235], ["O", 0.957, 0.0088, 0.1226], ["Si", 0.901, 0.4294, 0.8805], ["O", 0.2553, 0.0833, 0.4075], ["O", 0.0816, 0.1035, 0.2782], ["Si", 0.3228, 0.3464, 0.8457], ["Si", 0.6803, 0.2894, 0.8689], ["O", 0.1445, 0.1873, 0.6342], ["O", 0.7073, 0.7727, 0.9478], ["O", 0.6602, 0.9793, 0.86], ["O", 0.6539, 0.189, 0.7723], ["O", 0.9548, 0.4008, 0.1722], ["O", 0.3026, 0.6895, 0.8375], ["O", 0.1059, 0.7637, 0.89], ["O", 0.2684, 0.903, 0.9195], ["O", 0.6467, 0.2524, 0.9952], ["O", 0.6632, 0.5643, 0.1417], ["O", 0.86, 0.8018, 0.6754], ["La", 0.0085, 0.1354, 0.4852], ["Si", 0.0468, 0.3549, 0.0801], ["O", 0.5721, 0.3748, 0.1994], ["O", 0.4279, 0.9405, 0.773], ["O", 0.4021, 0.4194, 0.4442], ["O", 0.4101, 0.6416, 0.4495], ["Si", 0.9295, 0.8844, 0.5969], ["O", 0.4077, 0.0846, 0.958], ["Si", 0.4293, 0.6395, 0.5848], ["La", 0.73, 0.6369, 0.5923], ["Si", 0.2225, 0.8023, 0.834], ["La", 0.7557, 0.3084, 0.1646], ["O", 0.3872, 0.3457, 0.9661], ["O", 0.0722, 0.6422, 0.379], ["O", 0.1704, 0.405, 0.1045], ["O", 0.32, 0.5746, 0.6426], ["La", 0.553, 0.3684, 0.6305], ["O", 0.68, 0.819, 0.4981], ["O", 0.38, 0.3282, 0.7221], ["Si", 0.317, 0.8669, 0.2606], ["Si", 0.4814, 0.7793, 0.092], ["O", 0.4388, 0.538, 0.2388]]}, "structure_after_r2scan": {"lattice_angstrom": [[12.327, -0.48, -0.064], [-0.48, 11.862, -0.052], [-0.064, -0.052, 11.318]], "sites_fractional": [["La", 0.7273, 0.718, 0.2786], ["O", 0.3199, 0.4863, 0.8615], ["O", 0.8789, 0.2753, 0.5156], ["O", 0.4407, 0.7694, 0.6403], ["O", 0.4821, 0.1289, 0.4357], ["O", 0.9284, 0.515, 0.7562], ["La", 0.4704, 0.2096, 0.1006], ["La", 0.9826, 0.4279, 0.3636], ["O", 0.1029, 0.2971, 0.4129], ["Si", 0.7673, 0.3301, 0.4813], ["O", 0.8829, 0.6275, 0.4428], ["O", 0.0516, 0.1203, 0.8362], ["Si", 0.0349, 0.5364, 0.6743], ["Si", 0.369, 0.8759, 0.6625], ["O", 0.0344, 0.6608, 0.616], ["O", 0.9905, 0.3924, 0.934], ["O", 0.6217, 0.5517, 0.3738], ["Si", 0.2302, 0.0907, 0.2621], ["O", 0.8225, 0.5271, 0.9528], ["O", 0.0521, 0.4518, 0.5681], ["Si", 0.6658, 0.8885, 0.9781], ["La", 0.2965, 0.5604, 0.0754], ["O", 0.6019, 0.3772, 0.7978], ["O", 0.6577, 0.0141, 0.4111], ["La", 0.8682, 0.7256, 0.864], ["Si", 0.8548, 0.9196, 0.1417], ["O", 0.8466, 0.9698, 0.5125], ["O", 0.2343, 0.9603, 0.1984], ["O", 0.9093, 0.1857, 0.2727], ["O", 0.5672, 0.7646, 0.2154], ["O", 0.6621, 0.2348, 0.4674], ["O", 0.9077, 0.8062, 0.0884], ["O", 0.7217, 0.419, 0.573], ["O", 0.2565, 0.5653, 0.3075], ["Si", 0.1641, 0.1691, 0.7753], ["Si", 0.6079, 0.1314, 0.3819], ["O", 0.3679, 0.7984, 0.1422], ["O", 0.752, 0.96, 0.0666], ["O", 0.9992, 0.8304, 0.4854], ["Si", 0.3775, 0.536, 0.3652], ["Si", 0.5797, 0.4968, 0.2485], ["O", 0.3059, 0.1822, 0.199], ["Si", 0.2647, 0.574, 0.7771], ["O", 0.1397, 0.5303, 0.7617], ["O", 0.8058, 0.33, 0.834], ["O", 0.2547, 0.79, 0.3417], ["Si", 0.7109, 0.0459, 0.7576], ["La", 0.0826, 0.866, 0.0505], ["O", 0.3742, 0.9579, 0.5507], ["O", 0.8248, 0.8934, 0.2742], ["La", 0.6238, 0.5612, 0.9306], ["Si", 0.3857, 0.0281, 0.4316], ["Si", 0.9595, 0.0219, 0.7957], ["Si", 0.3357, 0.0086, 0.8695], ["O", 0.7176, 0.6316, 0.7745], ["Si", 0.1835, 0.6768, 0.2965], ["O", 0.7935, 0.3874, 0.3535], ["O", 0.2109, 0.2844, 0.8449], ["Si", 0.9976, 0.1415, 0.1851], ["Si", 0.9959, 0.6933, 0.4824], ["La", 0.2176, 0.3613, 0.5579], ["O", 0.4706, 0.6573, 0.0214], ["Si", 0.7126, 0.937, 0.507], ["O", 0.2571, 0.0807, 0.7876], ["O", 0.154, 0.6914, 0.1594], ["O", 0.5406, 0.8806, 0.0226], ["O", 0.0006, 0.9788, 0.663], ["O", 0.0385, 0.2294, 0.0841], ["O", 0.6729, 0.9847, 0.6342], ["O", 0.2421, 0.8292, 0.6922], ["O", 0.6204, 0.1549, 0.2445], ["O", 0.8427, 0.0714, 0.7672], ["O", 0.4142, 0.9478, 0.3202], ["O", 0.9523, 0.9228, 0.8885], ["O", 0.5255, 0.5661, 0.627], ["O", 0.9578, 0.0187, 0.1232], ["Si", 0.884, 0.4401, 0.8734], ["O", 0.2677, 0.0749, 0.4014], ["O", 0.0998, 0.1038, 0.2683], ["Si", 0.3349, 0.3467, 0.847], ["Si", 0.678, 0.2842, 0.8507], ["O", 0.1388, 0.1939, 0.6376], ["O", 0.7032, 0.7617, 0.9673], ["O", 0.6689, 0.9588, 0.8571], ["O", 0.6584, 0.1673, 0.7703], ["O", 0.9462, 0.4047, 0.1606], ["O", 0.2804, 0.688, 0.8569], ["O", 0.0871, 0.7571, 0.8701], ["O", 0.2484, 0.9008, 0.9151], ["O", 0.655, 0.2636, 0.9899], ["O", 0.6554, 0.5555, 0.1453], ["O", 0.8573, 0.7933, 0.6619], ["La", 0.9978, 0.1442, 0.4788], ["Si", 0.0364, 0.3684, 0.0663], ["O", 0.5758, 0.3635, 0.2224], ["O", 0.414, 0.9468, 0.7773], ["O", 0.3738, 0.4254, 0.446], ["O", 0.4112, 0.646, 0.4478], ["Si", 0.9234, 0.886, 0.5852], ["O", 0.3961, 0.0728, 0.9743], ["Si", 0.4292, 0.641, 0.5896], ["La", 0.7202, 0.6283, 0.5805], ["Si", 0.2065, 0.7948, 0.8265], ["La", 0.7549, 0.3003, 0.1704], ["O", 0.4062, 0.3337, 0.9628], ["O", 0.0826, 0.6488, 0.3851], ["O", 0.155, 0.4324, 0.0856], ["O", 0.3144, 0.5807, 0.6456], ["La", 0.5351, 0.3632, 0.6018], ["O", 0.689, 0.8046, 0.4797], ["O", 0.3741, 0.3312, 0.7113], ["Si", 0.3216, 0.8716, 0.248], ["Si", 0.4942, 0.7723, 0.1003], ["O", 0.4443, 0.5254, 0.2418]]}, "run_times": ["r²SCAN and HSE06 on the channel's crystal in our DFT code (4 atoms): 11 s on 16 vCPUs (Intel Xeon).", "melt, quench and vibrations of the glass with PET-MAD, 6 runs (114 atoms): 1,766 to 1,977 s each on 4 vCPUs (AMD EPYC).", "r²SCAN relaxation of the glass in our DFT code, 6 runs (114 atoms): 134 to 541 s each on 16 vCPUs (AMD EPYC, Intel Xeon).", "levels of the glass in our DFT code, once with HSE06 and twice with dielectric-dependent PBE0, 6 runs (114 atoms): 305 to 503 s each on 16 vCPUs (AMD EPYC, Intel Xeon).", "melt and quench of the insulator on the channel with PET-MAD, 10 runs (291 atoms): 707 to 1,749 s each on 16 vCPUs (AMD EPYC, Intel Xeon).", "r²SCAN relaxation of the stack in our DFT code, 10 runs (381 atoms): 440 to 831 s each on 16 vCPUs (AMD EPYC, Intel Xeon)."]}